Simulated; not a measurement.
{"formula": "Ta2Nb3O12", "space_group": "Pbcn", "property": "relaxed structure and formation energy", "method": {"name": "r²SCAN", "program": "dft", "known_error": "On oxides and halides in our tests, it missed measured formation enthalpies by 0.07 eV per atom and volumes by 1% on average. Its competing phases and elements may have used any of our builds. Put on one zero, their energies agreed within 0.13 meV per atom in nine of ten, but about one magnetic run in fifty ended in another state."}, "notes": ["A learned potential took the relaxation's first steps, and DFT finished it. No distortion of lower symmetry was looked for, except any that an order of spins or orbitals brings, so the crystal may be unstable against one.", "The values with spin–orbit coupling rest on a further run, with no atom moved and the spins started along c. All the others leave it out.", "The hull is built from a list of measured and predicted phases of these elements, in the same method. Most of those were relaxed by a learned potential and then loosely by DFT, which in a few left the potential's cell as it was.", "In our tests the cohesive energies of 22 transition metals missed by 0.4 eV per atom on average, and a compound carries its elements' errors in proportion.", "The states at the Fermi level are averaged over about 0.1 eV.", "A label such as Nb1 counts that element's sites, in the structure's order.", "The formation energy is relative to bcc Ta, bcc Nb and O₂ molecules.", "Without a U, r²SCAN can turn an insulating oxide or halide with moments into a metal.", "r²SCAN can give a metal moments that are too large, or that the real one lacks, and can choose the wrong order."], "caution": "Some of these results are doubtful; see the notes after them.", "values": {"formation_energy_eV_per_atom": -2.861, "energy_above_hull_meV_per_atom": 98, "cohesive_energy_eV_per_atom": 6.94, "band_gap_eV": 0.0, "states_at_fermi_level_per_eV_per_atom": 0.32, "unenhanced_sommerfeld_coefficient_mJ_per_K2_per_mol_of_atoms": 0.74, "density_g_per_cm3": 4.46, "volume_Å3_per_atom": 18.22, "magnetic_order": "ferromagnetic", "kind_of_order_is_decided_in_this_method": false, "net_moment_μB_per_formula_unit": 0.76, "formation_energy_with_spin_orbit_eV_per_atom": -2.86, "band_gap_with_spin_orbit_eV": 0.0, "states_at_fermi_level_with_spin_orbit_per_eV_per_atom": 0.33, "dimensions_of_bonding": 3, "is_polar": false, "nearest_neighbours_Å": {"Nb–O": 1.84, "Ta–O": 1.95}, "neighbours": {"Ta": "6 O at 1.95 to 2.02 Å [TaO₆ octahedron, angles 88 to 94°]", "Nb1 and Nb2": "4 O at 1.84 to 1.87 Å [NbO₄ tetrahedron]", "O1, O2, O3, O4, O5 and O6": "1 Nb at 1.84 to 1.87 Å and 1 Ta at 1.95 to 2.02 Å (Nb–O–Ta 149 to 170°)"}, "shortest_distances_of_other_pairs_Å": {"Ta–Nb": 3.7}, "lowest_mixture_of_other_formulas": [{"formula": "Ta9NbO25", "space_group": "I-4", "share_of_atoms": 0.458, "formation_energy_eV_per_atom": -3.072, "structure_is_by_analogy": true}, {"formula": "Nb12O29", "space_group": "C2/m", "share_of_atoms": 0.429, "formation_energy_eV_per_atom": -2.881, "structure_is_from": "the Materials Project"}, {"formula": "NbO2", "space_group": "I4_1/a", "share_of_atoms": 0.114, "formation_energy_eV_per_atom": -2.793, "structure_is_from": "the Materials Project"}], "energy_above_that_mixture_meV_per_atom": 98}, "structure": {"cell": {"a": 13.411, "b": 9.568, "c": 9.656}, "sites": [["Ta", "8d", 0.1184, 0.2492, 0.0316], ["Nb", "4c", 0, 0.9738, 0.25], ["Nb", "8d", 0.1431, 0.3906, 0.3866], ["O", "8d", 0.0233, 0.313, 0.4374], ["O", "8d", 0.0694, 0.138, 0.8735], ["O", "8d", 0.0887, 0.0872, 0.1558], ["O", "8d", 0.1377, 0.4183, 0.9181], ["O", "8d", 0.1603, 0.3546, 0.1996], ["O", "8d", 0.2459, 0.3136, 0.492]], "relaxed_in": "r²SCAN", "before_relaxation": {"source": "a calculated one from the Materials Project", "space_group": "P2_1/c", "cell": {"a": 9.669, "b": 9.791, "c": 16.567, "beta": 125.42}, "sites": [["Ta", "4e", 0.1335, 0.029, 0.3822], ["Ta", "4e", 0.3644, 0.0335, 0.1181], ["Nb", "4e", 0.0249, 0.7496, 0.0002], ["Nb", "4e", 0.2511, 0.1186, 0.8563], ["Nb", "4e", 0.4652, 0.6182, 0.8564], ["O", "4e", 0.0004, 0.6502, 0.0884], ["O", "4e", 0.0677, 0.015, 0.7521], ["O", "4e", 0.0834, 0.6301, 0.936], ["O", "4e", 0.1823, 0.165, 0.0937], ["O", "4e", 0.1961, 0.6175, 0.5683], ["O", "4e", 0.1984, 0.1932, 0.3381], ["O", "4e", 0.2828, 0.5891, 0.8659], ["O", "4e", 0.2889, 0.0703, 0.9769], ["O", "4e", 0.336, 0.068, 0.5234], ["O", "4e", 0.4346, 0.5089, 0.7532], ["O", "4e", 0.4511, 0.0832, 0.8645], ["O", "4e", 0.4801, 0.6954, 0.3347]]}}, "notes_on_the_results": {"notes": ["The crystal's relaxation began in space group P2_1/c with 68 atoms in the primitive cell, and ended within 0.03 Å of the higher symmetry of space group Pbcn.", "Through its 6 O, Ta shares corners with 6 Nb. Through its 4 O, each Nb shares corners with 4 Ta.", "No other structure of this formula was found to lie lower.", "The magnetic order is undecided, since the lowest states are too close to rank with confidence.", "Its Fermi level lies about 0.4 eV above a gap of about 3.7 eV, with 4 electrons between them for every 68 atoms."]}, "run_times": {"relaxation_and_ground_state": ["The learned potential PET-MAD, first guess at the structure, which DFT may not use (68 atoms): 20 s on 4 vCPUs (Intel Xeon).", "r²SCAN single point, 7 runs (68 atoms): from 51 s (8 k-points, spin-polarised) to 5.0 min (24 k-points, spin-polarised, light settings) on 4 vCPUs, summing to 17 min.", "r²SCAN single point (68 atoms, 18 k-points, spin-polarised, light settings): 3 s on one H100 GPU.", "r²SCAN single point, 4 runs (spin-polarised, light settings): from 36 s (68 atoms, 18 k-points) to 94 s (136 atoms, 12 k-points) on 16 vCPUs (AMD EPYC), summing to 3.9 min.", "r²SCAN relaxation, 3 runs (68 atoms): from 55 s (72 k-points, 3 steps) to 2.9 min (36 k-points, spin-polarised, 7 steps) on 16 vCPUs (AMD EPYC), summing to 5.1 min.", "r²SCAN relaxation (68 atoms, 72 k-points, spin-polarised, 2 steps): 5 s on one H100 GPU.", "r²SCAN single point (68 atoms, 18 k-points, spin-polarised, light settings): 13 s on one H100 GPU.", "r²SCAN single point (68 atoms, 18 k-points, spin-polarised, light settings): 3.6 min on 16 vCPUs (AMD EPYC).", "r²SCAN single point with band energies (68 atoms, 72 k-points, bands at 72 k-points, spin-polarised): 7 s on one H100 GPU.", "r²SCAN single point with band energies, 2 runs (68 atoms, 72 k-points, spin-polarised): 98 s (bands at 13 k-points) and 1.8 min (bands at 16 k-points) on 16 vCPUs (AMD EPYC).", "r²SCAN single point with density of states (68 atoms, 3×3×3 k-mesh, 6×6×6 k-mesh for the density of states, spin-polarised): 2.3 min on 16 vCPUs (AMD EPYC).", "r²SCAN+SOC single point with density of states (68 atoms, 3×3×3 k-mesh, 6×6×6 k-mesh for the density of states): 1.9 min on one H100 GPU.", "Together these used 6.1 vCPU-hours and 2.3 min of an H100."]}}